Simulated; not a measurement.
{"fragment": "SiH3", "formula": "SiH3", "covered_by": "Cl*, 10 in the cell, or 8.0 a nm²", "face": "tetragonal WSi₂(112)", "about": "Part of a network of reactions for the thermal atomic layer deposition of WSi2 on itself. The slab was cut from the crystal at rev-vdW-DF2's lattice (a = 3.226, c = 7.858 Å), and is 8.4 Å thick, with its lowest 57% of atoms held and Si outermost. In rev-vdW-DF2 it had the lowest surface energy of 19 endings of 9 low-index faces that aren't polar, each in its smallest cell, at chemical potentials midway between those of the film's equilibria with its two neighbouring solids. In rev-vdW-DF2's tests of this slab with Cl, CO and an adatom, a finer k-mesh than the energies' moved an energy of adsorption by up to 0.005 eV (0.3%), a wider cell (where the site was the same) by 0.04 eV (2.4%), and more held layers by 0.09 eV (5.5%), where the percentages are of those energies' mean size. Its outer atoms shift off their symmetric places, in patterns that lie within 0.02 eV a cell of one another. The film is taken to be this form of the crystal, though it may grow in another, or be amorphous.", "method": "Plane-wave PAW DFT in our DFT code. rev-vdW-DF2 made the structures and vibrations, from starts that learned potentials proposed, and r²SCAN+rVV10, optB88-vdW and RPBE are single points on those structures. optB88-vdW is close kin to rev-vdW-DF2, so their agreement shows little. RPBE has no dispersion, so it binds large fragments too weakly, to the slab and to each other. A star marks what is adsorbed. Energies are electronic, with no zero-point energy unless they say so. PET-MAD ran with D3 dispersion. The slab is W24Si60, with its lowest 48 atoms held, in a cell of 1.24 nm² by 25 Å, with a dipole correction. Its k-mesh is 2×2 shifted for structures and 3×3 for energies, which are extrapolated from a Gaussian smearing of 0.2 eV. Each energy had a search for lower electronic states. rev-vdW-DF2's also tested for a magnet, and the other methods have spin only where it found one. In a bond or a structure the slab's atoms are marked (s) and the layer's (l), and z is from the slab's highest atom under the layer alone. Atoms count as bonded within 1.22 times the sum of their covalent radii plus 0.1 Å, and hollows of different stacking aren't told apart. Wavenumbers are with the slab held still, so by the reduced mass the stretch of a bond to one of its atoms is too low, by up to about half where that atom is much the lighter. The layer is held still too, so the stretch of a heavy atom's bond to one of its light atoms can be several times too low. The layer's copies are spectators, and whatever the equation names is added to them. Every structure has that same count, which stay whole on the slab but are arranged anew, and its energy is taken against the layer alone, as its own search arranged it, which needn't be the lowest way. What is added can squeeze the spectators into the rest of a small cell, which can cost more than on a wide face at this coverage. Only a metal atom that is added, bare or in a complex, may bond to spectators, and not if one of its ligands is their like. Any other bond to one counts as another species, and so as another step. Whether such a layer would form, or last at a process's temperature, isn't tested here.", "the_layer_alone_in_rev-vdW-DF2": {"copies_by_their_bonds": {"Cl to 1 Si": 9, "Cl to 1 Si and 1 W": 1}, "it_rebuilds_the_face": "It moves atoms of the slab by up to about 1.8 Å."}, "known_errors": ["Against 9 binding energies of H, O and small molecules on Ru, Rh and Ir, derived from measurements, the mean absolute error was 0.33 eV (29% of the mean size) in rev-vdW-DF2, 0.49 (43%) in r²SCAN+rVV10, 0.33 (29%) in optB88-vdW and 0.29 (25%) in RPBE. In rev-vdW-DF2, all of them were too strong. RPBE's error is mostly that of NH₃ and two alkanes, which it binds too weakly or not at all. In rev-vdW-DF2, 7 differences between them of over 0.2 eV (0.61 on average) were 25% off, and 100% had the right sign. So rev-vdW-DF2 missed our pass mark (0.2 eV and 25%, with differences under 50% off and 85% right in sign). Trends between faces are barely tested. No measured case had a halogen, a precursor or a large ligand, or was on Mo or a compound.", "That check is of clean faces. Among spectators only two values were checked, water's binding among O on Ru and CO's barrier to burning among O on Rh (with 0.44 of a layer, against the measured 0.5), and the mean absolute error was 0.18 eV (20% of the mean size) in rev-vdW-DF2, 0.33 (37%) in r²SCAN+rVV10, 0.18 (21%) in optB88-vdW and 0.27 (30%) in RPBE. These are too few for a pass.", "A lower arrangement may exist. A fragment that is no step's reactant has seldom had such a start.", "Of 161 random states and tops on covered faces, a search twice as long from another seed found one lower by over 0.1 eV for 29 (18%), by 1.12 eV at most, and only a higher one for 25. It found one for 1 of the 2 that had none.", "In 14 random cases with no spin in the narrower cells, VASP's r²SCAN+rVV10 gave the saddles' heights over their two ends within 0.008 eV of this program's on average (1.0% of their mean size), and 0.04 eV at worst."], "search": "The learned potential PET-MAD relaxed 124 starts, and then 96 changes to the lowest. Some were set aside, as it bonded to a spectator (26 starts); a spectator rose out of contact with the slab (5 starts); one of the slab's atoms left its site (2 starts). Another learned potential relaxed the lowest again. DFT relaxed 4 of the proposed structures.", "reaction": "SiH4(g) → SiH3* + 0.5 H2(g)", "its_energy_eV": {"covered": {"rev-vdW-DF2": -0.03, "r²SCAN+rVV10": -0.24, "optB88-vdW": 0.14, "RPBE": 0.96, "range": "1.20 eV, 350% of their mean size (0.38 eV without RPBE)", "signs": "differ"}, "clean": {"rev-vdW-DF2": -0.83, "r²SCAN+rVV10": -0.9, "optB88-vdW": -0.84, "RPBE": -0.55}}, "rise_from_the_clean_face_eV": {"rev-vdW-DF2": 0.8, "r²SCAN+rVV10": 0.66, "optB88-vdW": 0.98, "RPBE": 1.52, "range": "0.86 eV, 87% of their mean size (0.32 eV without RPBE)", "signs": "agree"}, "in_rev-vdW-DF2": {"bonded": "Si to 2 Si and 1 W; H to 1 Si", "bonded_on_the_clean_face": "Si to 1 Si", "bonds_to_the_slab_Å": {"Si1–Si(s)": [2.52, 2.81], "Si1–W(s)": [2.59], "H3–Si(s)": [1.75]}, "own_bonds_Å": {"Si1–H2": 1.48, "Si1–H3": 1.64, "Si1–H4": 1.48}, "bader_charge_e": -0.16, "bader_charges_e": {"Si1": 1.75, "H2": -0.63, "H3": -0.69, "H4": -0.59}, "work_function_eV": {"the_layer_alone": 5.82, "with_it": 5.51}, "wavenumbers_cm-1": "173 231 263 474 495 549 840 871 1151 1513 2185 2227", "to_the_nearest_spectators_Å": ["H2–Cl(l) 2.63", "H3–Cl(l) 2.78", "Si1–Cl(l) 3.00"], "structure_Å": "Si1 0.00 0.00 0.17; H2 -1.42 -0.20 0.55; H3 -0.12 1.63 0.17; H4 0.91 -0.10 1.34; W(s) 0.82 -0.57 -2.22; Si(s) 0.00 1.82 -1.57; Si(s) -0.43 -2.51 -1.02; Cl(l) -3.50 -1.77 0.90; Cl(l) -0.95 4.12 1.08; Cl(l) -0.27 -2.85 1.06"}, "doubts": ["Some of these results are doubtful; see the notes after them."], "notes_on_the_results": {"doubts": ["SiH3*, with the layer, moves an atom of the slab by about 1.9 Å, so it doesn't simply lie on the face as that was cut.", "In rev-vdW-DF2 2 of 3 starts of SiH3* on the clean face didn't stay as they were. The lowest of those became SiH2* + H*, 0.44 eV below the given state, which may be short-lived."]}, "run_times": ["a search for a fragment's layers with the learned potential PET-MAD (102 atoms): 2,910 s on 16 vCPUs (AMD EPYC).", "anneals by molecular dynamics, and relaxations with a learned potential, and not DFT (94 atoms): 142 s on one shared H100.", "relaxations with a learned potential, and not DFT, 2 runs (94 to 98 atoms): 1 to 2 s each on one shared H100.", "rev-vdW-DF2 relaxation of a slab in our DFT code, 9 runs (94 to 98 atoms): 66 to 220 s each on 16 vCPUs (AMD EPYC, Intel Xeon).", "rev-vdW-DF2 single point on a slab in our DFT code, with a search for lower electronic states, 4 runs (94 to 98 atoms): 21 to 319 s each on 16 vCPUs (AMD EPYC, Intel Xeon).", "a search for a fragment's poses with the learned potential PET-MAD (88 atoms): 167 s on 16 vCPUs (AMD EPYC).", "a search for a fragment's poses among spectators with the learned potential PET-MAD (98 atoms): 608 s on 16 vCPUs (AMD EPYC).", "r²SCAN+rVV10 single point on a slab in our DFT code, with a search for lower electronic states, 2 runs (94 to 98 atoms): 115 to 152 s each on 16 vCPUs (AMD EPYC).", "optB88-vdW single point on a slab in our DFT code, with a search for lower electronic states, 2 runs (94 to 98 atoms): 48 to 68 s each on 16 vCPUs (AMD EPYC).", "RPBE single point on a slab in our DFT code, with a search for lower electronic states, 2 runs (94 to 98 atoms): 53 to 57 s each on 16 vCPUs (AMD EPYC).", "rev-vdW-DF2 force constants of an adsorbate by finite differences in our DFT code (98 atoms): 232 s on 16 vCPUs (AMD EPYC)."]}